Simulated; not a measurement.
{"material": "IrGa", "space_group": "Pm-3m (221)", "method": "Plane-wave PAW DFT in our DFT code, on a perfect, fully ordered crystal, which may really be disordered, or stable only at another pressure or temperature. The main method, r²SCAN, relaxed it at 0 K within its space group, and searched its primitive cell for a lower electronic or magnetic state. Its Fermi surface is in r²SCAN, PBEsol, LAK (the meta-GGA of Lebeda, Aschebrock and Kümmel), HSE06 and r²SCAN with spin–orbit coupling, all from that structure and any moments, with no further search. Spin–orbit coupling is left out unless it's named. The interpolated bands were cut into sheets at a row of energies, for a thermal mean at 295 K, and Chambers's formula was summed over the electrons' semiclassical orbits on them, without magnetic breakdown. Except in any section on phonons, the scattering isn't calculated. Every state is assumed to have either the same mean free path λ or the same relaxation time, whose size then cancels from the weak-field Hall coefficient. In PBEsol and r²SCAN with spin–orbit coupling the sheets are the program's coarser ones, since the run with the usual ones failed. The Hall tensors for assumed scattering in PBEsol and r²SCAN with spin–orbit coupling, at 295 K, and any bands' parts of them, come instead from further runs, in which our own code summed the weak-field limit of Chambers's formula over the sheets' triangles, with no orbits. Those sheets were cut at the usual accuracy, though in PBEsol and r²SCAN with spin–orbit coupling without the program's optional refinement.", "definitions": "The Hall tensor R is that of E = (R B) × J, and is negative for electrons. Its mean is a third of its trace. The Hall density is 1/|eR|, from that mean, and counts the carriers only for a single round pocket. ρλ is the resistivity times an equal path, and its mean is that of the mean conductivity. The Hall mobility is the size of the mean R over the mean resistivity, so in an anisotropic metal it mixes directions. It's left out where the anisotropy is extreme, or puts it above the mobility for every choice of axes. The ballistic conductance is per area of the named plane. x lies along a, y in the plane of a and b, and z at right angles to both.", "tests": "Our tests, as shares of a Hall tensor's largest component (or of 0.5e-10 m³/C, if that is more), for assumed scattering: in the main method, finer meshes and sheets moved about 4,000 metals' tensors at 0 K by a median 0.3%, about one in 100 by over 10%, and the worst by 56%. Our own sum over the triangles stands in for the orbits where the usual sheets failed, where ρλ differs over tenfold between directions, or where the tensors at 0 and 295 K lie very far apart. In PBEsol, VASP with BoltzTraP2 repeated 131 cells of up to 8 atoms within a median 2.5% for equal paths and 5% for equal times, though a tenth were over about 20% off, and the worst 73%. The finer settings moved the mean transverse magnetoresistance at 100 T nm by a median 0.3% of itself and up to 20%, where it's over 0.001%. HSE06's k-mesh is twice as coarse as the others', and neither it nor the phonons' meshes were tested.", "lab_check": "Our Hall coefficients missed their lab check, which was fixed beforehand for equal paths. In 15 nonmagnetic compounds at room temperature, two of them silicides and none an aluminide, the main method's differed from the measured ones by a median 59%, with one sign wrong, and 5 of 14 elements' signs were wrong too. For equal times the compounds' differed by 57%, with no sign wrong. With the phonons' own scattering they differed by 39%, with no sign wrong, in the 14 that gave a value. Most of the measurements are of films or were read off figures, and three doubtful ones were left out. Other studies of three of our worst misses, which we looked for only afterwards, differ from those used by up to tenfold and lie nearer to ours, so these figures may overstate our errors up to twofold.", "series": ["The Ga–Ir system: Hall coefficients", "Crystals in Pm-3m with 1 Ga and 1 X in the primitive cell: Hall coefficients", "Crystals in Pm-3m with 1 Ir and 1 X in the primitive cell: Hall coefficients"], "doubts": ["Some of these results are doubtful; see the notes after them."], "with_the_phonons'_scattering": {"method": "The linearised Boltzmann equation was solved at 295 K, at each functional's own 0 K lattice and without spin–orbit coupling, with harmonic phonons and their couplings from density-functional perturbation theory. It leaves out thermal expansion, anharmonicity, defects and all other scattering. The mean free path is ρλ over the resistivity, averaged over three axes.", "by_method": {"r²SCAN": {"Hall_coefficient_1e-10_m3_C": 2.51, "resistivity_uohm_cm": 10.7, "mean_free_path_nm": 17.4, "Hall_mobility_cm2_V_s": 24.0, "cell_lengths_A": [3.026, 3.026, 3.026]}, "PBEsol": {"Hall_coefficient_1e-10_m3_C": 1.2, "resistivity_uohm_cm": 9.98, "mean_free_path_nm": 17.5, "Hall_mobility_cm2_V_s": 12.0, "cell_lengths_A": [3.02, 3.02, 3.02]}, "RPBE": {"Hall_coefficient_1e-10_m3_C": 2.29, "resistivity_uohm_cm": 12.7, "mean_free_path_nm": 14.7, "Hall_mobility_cm2_V_s": 18.0, "cell_lengths_A": [3.075, 3.075, 3.075]}}, "the_resistivity's_lab_check": "This method missed its lab check. At room temperature the main method differed from the measured phonon-limited resistivities of 10 compounds by a factor of 1.6 on average (7 too low). Studies of one compound can differ by 70%. It differed from 16 less certain values, most of which include defects' resistance, by a factor of 1.9 on average (15 too low)."}, "Hall_coefficient_at_295_K_for_assumed_scattering_1e-10_m3_C": {"r²SCAN": {"equal_mean_free_paths": -1.03, "equal_relaxation_times": 2.26}, "PBEsol": {"equal_mean_free_paths": -1.98, "equal_relaxation_times": 0.81}, "LAK": {"equal_mean_free_paths": -1.98, "equal_relaxation_times": 1.64}, "HSE06": {"equal_mean_free_paths": -0.05, "equal_relaxation_times": 3.54}, "r²SCAN with spin–orbit coupling": {"equal_mean_free_paths": -1.92, "equal_relaxation_times": 1.32}}, "its_mean_for_equal_paths": {"sign": "It's within 0.05e-10 m³/C of zero in at least one method, so its sign is unsure.", "range_across_methods_1e-10_m3_C": 1.93, "as_percent_of_their_mean_size": 140.0, "equal_times_give_the_opposite_sign_in": ["r²SCAN", "PBEsol", "LAK", "r²SCAN with spin–orbit coupling"]}, "by_band_in_r²SCAN_for_equal_paths": {"about": "The bands near the Fermi level, upwards in energy, but for those with next to no part. Two that a screw axis sticks together on a face of the zone count as one.", "bands": [{"percent_of_the_conductivity": 61.4, "part_of_the_mean_Hall_coefficient_1e-10_m3_C": 3.81}, {"percent_of_the_conductivity": 38.6, "part_of_the_mean_Hall_coefficient_1e-10_m3_C": -4.84}]}, "magnetoresistance": {"about": "The rise of the resistivity in a field, in % and to no finer than 0.001, for equal paths. It depends only on the field times the path. A mean is over fields and currents along x, y and z. These values have no lab check.", "transverse_mean": {"r²SCAN": {"100 T nm": 1.7, "1000 T nm": 47.0}, "PBEsol": {"100 T nm": 2.3, "1000 T nm": 57.0}, "LAK": {"100 T nm": 1.3, "1000 T nm": 41.0}, "HSE06": {"100 T nm": 1.5, "1000 T nm": 50.0}, "r²SCAN with spin–orbit coupling": {"100 T nm": 1.5, "1000 T nm": 40.0}}, "longitudinal_mean": {"r²SCAN": {"100 T nm": 0.87, "1000 T nm": 9.6}, "PBEsol": {"100 T nm": 1.3, "1000 T nm": 14.0}, "LAK": {"100 T nm": 0.49, "1000 T nm": 5.7}, "HSE06": {"100 T nm": 0.75, "1000 T nm": 10.0}, "r²SCAN with spin–orbit coupling": {"100 T nm": 0.96, "1000 T nm": 9.1}}}, "Fermi_surface": {"r²SCAN": {"rho_lambda_1e-16_ohm_m2": 18.5, "mean_speed_1e5_m_s": 9.01, "ballistic_conductance_1e15_S_m2": {"(001)": 0.423, "(110)": 0.398, "(111)": 0.399}}, "PBEsol": {"rho_lambda_1e-16_ohm_m2": 17.6, "mean_speed_1e5_m_s": 8.79, "ballistic_conductance_1e15_S_m2": {"(001)": 0.445, "(110)": 0.419, "(111)": 0.422}}, "LAK": {"rho_lambda_1e-16_ohm_m2": 19.3, "mean_speed_1e5_m_s": 9.14, "ballistic_conductance_1e15_S_m2": {"(001)": 0.408, "(110)": 0.383, "(111)": 0.384}}, "HSE06": {"rho_lambda_1e-16_ohm_m2": 20.9, "mean_speed_1e5_m_s": 9.55, "ballistic_conductance_1e15_S_m2": {"(001)": 0.371, "(110)": 0.356, "(111)": 0.356}}, "r²SCAN with spin–orbit coupling": {"rho_lambda_1e-16_ohm_m2": 18.5, "mean_speed_1e5_m_s": 8.56, "ballistic_conductance_1e15_S_m2": {"(001)": 0.423, "(110)": 0.396, "(111)": 0.401}}}, "at_0_K": {"Hall_coefficient_1e-10_m3_C": {"r²SCAN": {"equal_mean_free_paths": -0.85, "equal_relaxation_times": 2.52}}, "largest_change_of_a_component_with_finer_meshes_and_sheets_in_r²SCAN": {"equal_mean_free_paths": {"1e-10_m3_C": 0.011, "percent_of_the_largest_component": 1.3}, "equal_relaxation_times": {"1e-10_m3_C": 0.008, "percent_of_the_largest_component": 0.3}}}, "copper_calculated_likewise": {"Hall_coefficient_at_295_K_1e-10_m3_C": {"with_the_phonons'_scattering": {"r²SCAN": -0.399, "PBEsol": -0.389, "RPBE": -0.477}, "equal_mean_free_paths": {"r²SCAN": -0.357, "PBEsol": -0.358, "LAK": -0.35, "HSE06": -0.375}, "equal_relaxation_times": {"r²SCAN": -0.452, "PBEsol": -0.453, "LAK": -0.444, "HSE06": -0.472}}, "transverse_magnetoresistance_at_100_T_nm_percent": {"r²SCAN": 0.027, "PBEsol": 0.027, "LAK": 0.027, "HSE06": 0.028}}, "structure_in_r²SCAN": {"conventional_cell": {"lengths_A": [3.026, 3.026, 3.026], "angles_deg": [90.0, 90.0, 90.0]}, "primitive_vectors_A": [[3.026, 0.0, 0.0], [0.0, 3.026, 0.0], [0.0, 0.0, 3.026]], "fractional_sites": [["Ir", 0.0, 0.0, 0.0], ["Ga", 0.5, 0.5, 0.5]]}, "notes_on_the_results": {"doubts": ["The mean Hall coefficient's sign depends on the scattering: r²SCAN's for equal paths is the opposite of that for equal times and the phonons' own scattering in r²SCAN, PBEsol and RPBE, and so may be wrong.", "In r²SCAN its bands' parts of the mean Hall coefficient for equal paths nearly cancel, so unequal scattering could change even its sign."]}, "run_times": ["r²SCAN relaxation of the crystal, with a search for lower electronic states, in our DFT code (2 atoms): 23 s on 32 vCPUs (Intel Xeon).", "r²SCAN Fermi sheets at 295 K, with their orbits in a magnetic field, in our DFT code (2 atoms): 195 s on 16 vCPUs (AMD EPYC).", "r²SCAN Fermi sheets at 0 K, with their orbits in a magnetic field, in our DFT code, 2 runs (2 atoms): 22 to 23 s each on 16 vCPUs (Intel Xeon).", "PBEsol Fermi sheets at 295 K, with their orbits in a magnetic field, in our DFT code, in which at least one calculation stopped for want of memory: 19 s on 16 vCPUs (Intel Xeon).", "PBEsol Fermi sheets at 295 K, with their orbits in a magnetic field, in our DFT code (2 atoms): 19 s on 16 vCPUs (Intel Xeon).", "LAK Fermi sheets at 295 K, with their orbits in a magnetic field, in our DFT code (2 atoms): 140 s on 16 vCPUs (Intel Xeon).", "HSE06 Fermi sheets at 295 K, with their orbits in a magnetic field, in our DFT code (2 atoms): 50 s on 16 vCPUs (Intel Xeon).", "r²SCAN with spin–orbit coupling Fermi sheets at 295 K, with their orbits in a magnetic field, in our DFT code, in which at least one calculation stopped for want of memory: 32 s on 16 vCPUs (AMD EPYC).", "r²SCAN with spin–orbit coupling Fermi sheets at 295 K, with their orbits in a magnetic field, in our DFT code (2 atoms): 37 s on 16 vCPUs (Intel Xeon).", "r²SCAN phonons and their Hall coefficient, in our DFT code (2 atoms): 1,061 s on 32 vCPUs (Intel Xeon).", "PBEsol relaxation of the crystal, with a search for lower electronic states, in our DFT code (2 atoms): 16 s on 32 vCPUs (Intel Xeon).", "PBEsol phonons and their Hall coefficient, in our DFT code (2 atoms): 694 s on 32 vCPUs (Intel Xeon).", "RPBE relaxation of the crystal, with a search for lower electronic states, in our DFT code (2 atoms): 15 s on 32 vCPUs (Intel Xeon).", "RPBE phonons and their Hall coefficient, in our DFT code (2 atoms): 398 s on 32 vCPUs (AMD EPYC).", "PBEsol Fermi sheets at 295 K, for the sum over their triangles, in our DFT code (2 atoms): 11 s on 16 vCPUs (AMD EPYC).", "r²SCAN with spin–orbit coupling Fermi sheets at 295 K, for the sum over their triangles, in our DFT code (2 atoms): 35 s on 16 vCPUs (AMD EPYC)."]}